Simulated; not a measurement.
{"formula": "K2Pb(OH)6", "space_group": "R-3", "property": "point defect", "of": {"defect": "Sb on Pb's site"}, "method": {"name": "DD-RSH-CAM supercell at one k-point, with the atoms held where r²SCAN left them after a search in PBEsol, and corrected for its size", "program": "VASP 6.6.1, with our DFT code for the band gap and the permittivities, and pydefect 0.10.1 for the correction", "known_error": "Seventeen donors' levels were 0.19 eV from measured ones on average, but the six deeper than 0.1 eV were 0.4 off and the worst 1.7."}, "notes": ["Charges from +1 to −1 were calculated, in a supercell of 105 atoms whose images lie 11.0 Å apart. There, at one mean-value k-point, away from Γ, VASP relaxed eleven defect structures with PBEsol, and then, with r²SCAN, the best at each charge that the defect held. A relaxation stops, often at its first step in the second functional, once it is predicted to gain under 4 meV more in the first or 8 meV in the second, and that gain is counted. One that runs out of steps may have up to 50 meV left. The size correction (after Kumagai and Oba) uses a static permittivity of 7.0 to 7.9 by axis.", "VASP then ran DD-RSH-CAM on four of the defect's structures and on the perfect cell, with the atoms held. Those are the states that were stable in r²SCAN or might become so, and the hybrid hasn't tested any other charge. The valence-band top is the perfect cell's highest level, moved by r²SCAN's step from its k-point to the true top, and the gap of 6.0 eV is DD-RSH-CAM's by our DFT code. These values leave out spin–orbit coupling, which hardly changes the ground state's gap. DD-RSH-CAM's share of exact exchange falls from 100% at short range to 34% at long range, which is the inverse of the crystal's electronic permittivity, and is half way between at 0.4 Å.", "Only the nearest neighbours are listed, so longer bonds may be left out.", "In our tests on nine oxides of Zn, Cd or main-group metals, DD-RSH-CAM's gap was always wider than the measured one, by 0.7 eV on average. So this gap may be too wide, and levels may lie nearer one edge or both than is given.", "The remaining notes are on the crystal's structure and ground state.", "The gap in r²SCAN is typically 20 to 30% too narrow, by our tests."], "caution": "Some of these results are doubtful; see the notes after them.", "structure": {"cell": {"a": 6.641, "c": 12.839}, "sites": [["K", "6c", 0, 0, 0.2875], ["Pb", "3a", 0, 0, 0], ["O", "18f", 0.0293, 0.4472, 0.762], ["H", "18f", 0.0018, 0.449, 0.1953]], "relaxed_in": "r²SCAN", "starting_structure": "a calculated one from the Materials Project"}, "values": {"host_band_gap_eV": 5.97, "stable_charges": [1, -1], "transition_levels": [{"charges": "+1/-1", "above_valence_band_eV": 4.81, "below_conduction_band_eV": 1.17}]}, "ground_state": {"method": "r²SCAN", "program": "our DFT code", "energy_above_hull_meV_per_atom": 0, "magnetic_order": "none"}, "notes_on_the_results": {"notes": ["As the Fermi level rises through the gap, the defect's charge goes from +1 to −1. (+1/−1) lies 4.81 eV above the valence-band top and 1.17 eV below the conduction-band bottom. It takes more than one electron at once (negative U), and there the charge 0 lies 0.42 eV higher.", "Counting from the valence-band top, the study from r²SCAN's energies, in HSE06's gap of 3.8 eV, has (+1/0) at 2.81 eV; (0/−1) unsettled at 3.58 eV. That puts (+1/0) 0.98 eV below HSE06's conduction-band bottom. That study's energy at a charge of 0 isn't plain r²SCAN's, whose self-interaction tends to spread a carrier. The trapped electron's energy is taken from its orbital, as calculated in the same structure without that carrier. Not all of that study's levels are settled.", "At a charge of +1, it has 6 O at 1.98 to 2.02 Å and 6 H at 2.53 to 2.57 Å, where Pb had 6 O at 2.18 Å and 6 H at 2.64 Å. At a charge of −1, it has 6 O at 1.91 to 2.02 Å and 5 H at 2.51 to 2.57 Å, where Pb had 6 O at 2.18 Å and 6 H at 2.64 Å (of which 1 H is now 2.88 Å away).", "At a charge of −1, DD-RSH-CAM leaves a force of 1.6 eV/Å, net of any in the perfect cell, on an atom, so that state might gain up to some tenths of an eV by relaxing. With self-interaction taken out, the study in r²SCAN traps an electron 0.98 eV from the conduction-band bottom, at a charge of 0. Methods can differ by half an eV or more on such a carrier, even on one structure."]}, "run_times": {"this_property": ["Our DFT code, r²SCAN DFPT permittivity and Born charges with their ground state (15 atoms, 80 k-points, further k-points of its own for the field's response): 10 s on 16 vCPUs (AMD EPYC).", "Our DFT code, RPA@r²SCAN dielectric matrix at one q-point with its ground state (15 atoms, 4 k-points, 682 empty bands, 150 eV screening cutoff): 8 s on 16 vCPUs (Intel Xeon).", "Our DFT code, DD-RSH-CAM single point (15 atoms, 4×4×4 k-mesh): 28 s on 16 vCPUs (Intel Xeon).", "Our DFT code, DD-RSH-CAM's screened stand-in single point with band energies (15 atoms, 4×4×4 k-mesh, bands at 1 k-point): 39 s on 16 vCPUs (Intel Xeon).", "Our DFT code, r²SCAN single point (15 atoms, 4×4×4 k-mesh): 5 s on 4 vCPUs (Intel Xeon).", "Our DFT code, HSE06 single point (15 atoms, 4×4×4 k-mesh): 23 s on 16 vCPUs (Intel Xeon).", "Our DFT code, r²SCAN single point with band energies (15 atoms, 5×5×5 k-mesh, bands at 4 k-points): 9 s on 4 vCPUs (Intel Xeon).", "Our DFT code, r²SCAN DFPT Γ-point phonons, permittivity and Born charges with their ground state (15 atoms, 80 k-points, further k-points of its own for the field's response): 22 s on 16 vCPUs (AMD EPYC).", "pydefect, finite-size charge corrections, 17 runs: 2 to 4 s each on 4 vCPUs, summing to 43 s.", "Its runs, timed or not, include those on the perfect crystal, and the semilocal search for the defect's structures."]}}